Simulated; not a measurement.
{"formula": "Mg2ZnF6", "space_group": "Pnnm", "property": "lattice thermal conductivity", "of": {"temperature_K": 300}, "method": {"name": "the phonons' Boltzmann equation with three-phonon, four-phonon and isotope scattering, and wave-like tunnelling between branches, on forces from r²SCAN", "program": "The DFT code, phono3py 4.13 and FourPhonon 1.3, with our own scripts for the force constants", "known_error": "In our test of r²SCAN near 300 K on 44 crystals that are bonded in three dimensions, it lay typically 13% above single crystals' measured values and 50% above polycrystals', and one in ten was off by a factor of 2."}, "notes": ["The crystal is taken as perfectly ordered, and any mixing of its elements on one kind of site, as in a solid solution, would usually lower the conductivity, and greatly if their masses differ widely.", "The conductivity is a mean over directions, for the perfect lattice as it is at 0 K, whether or not that survives to this temperature.", "The force constants were fitted to the forces in 78 randomly displaced supercells, with Born charges found by perturbation theory with r²SCAN.", "The strongest bonds set the cubic forces' share, which says little of a loosely held atom.", "The carriers' medians are weighted by the heat that each mode carries, and that of the free path needn't be the product of the other two. These medians follow whichever modes still carry the heat, so more scattering can raise them.", "Branches are counted from the lowest at each wavevector.", "The phonons' mesh has 405 wavevectors, and a listed mode's share of the heat is that of all its equivalent wavevectors together. The modes nearest Γ also stand for the longer waves that the mesh misses, so their shares, and those of the lowest frequencies, depend on the mesh.", "Tunnelling between branches is in the conductivity, and is left out of the shares of the heat and of the medians.", "An element's sites are numbered in the order in which the structure lists them.", "Wavevectors q are in the reciprocal axes of the conventional cell.", "The remaining notes are on the crystal's structure and ground state.", "The gap of a halide in r²SCAN is typically 25 to 35% too narrow, by our tests."], "values": {"conductivity_W_per_m_K": 6.8, "conductivity_by_axis_W_per_m_K": {"a": 4.8, "b": 8.2, "c": 7.4}, "isotopically_pure_conductivity_W_per_m_K": 6.9, "conductivity_in_100_nm_grains_W_per_m_K": 5.0, "conductivity_by_axis_within_one_100_nm_grain_W_per_m_K": {"a": 3.3, "b": 6.2, "c": 5.3}, "frequency_below_which_heat_is_carried_in_100_nm_grains_cm-1": {"50%": 88, "90%": 251}, "percent_of_heat_by_the_lowest_three_branches_in_100_nm_grains": 54, "lattice_thermal_diffusivity_mm2_per_s": 2.3, "isochoric_heat_capacity_MJ_per_m3_K": 2.98, "heat_carriers": {"median_free_path_nm": 29, "median_speed_km_per_s": 2.8, "median_lifetime_ps": 8.1, "percent_of_heat_capacity_that_carries_half_the_heat": 1.1}, "frequency_below_which_heat_is_carried_cm-1": {"50%": 67, "90%": 219}, "percent_of_heat_by_frequency_cm-1": {"0 to 50": 32, "50 to 100": 36, "100 to 150": 14, "150 to 200": 5, "200 to 250": 5, "250 to 300": 2, "over 300": 5}, "percent_of_heat_by_branch": {"1": 23, "2": 20, "3": 22, "4": 7, "5": 5, "6": 3, "7 to 54": 19}, "modes_that_carry_the_most_heat": [{"branch": 3, "at": "q = (0, 0, 1/5)", "equivalent_wavevectors": 2, "frequency_cm-1": 48, "speed_km_per_s": 6.2, "lifetime_ps": 26, "percent_of_heat": 2.9}, {"branch": 3, "at": "q = (1/9, 0, 0)", "equivalent_wavevectors": 2, "frequency_cm-1": 35, "speed_km_per_s": 4.1, "lifetime_ps": 50, "percent_of_heat": 2.7}, {"branch": 3, "at": "q = (0, 1/9, 0)", "equivalent_wavevectors": 2, "frequency_cm-1": 48, "speed_km_per_s": 6.7, "lifetime_ps": 22, "percent_of_heat": 2.6}, {"branch": 1, "at": "q = (1/9, 0, 1/5)", "equivalent_wavevectors": 4, "frequency_cm-1": 26, "speed_km_per_s": 2.4, "lifetime_ps": 76, "percent_of_heat": 2.2}, {"branch": 3, "at": "q = (0, 1/9, 1/5)", "equivalent_wavevectors": 4, "frequency_cm-1": 67, "speed_km_per_s": 6.2, "lifetime_ps": 12, "percent_of_heat": 2.2}, {"branch": 1, "at": "q = (1/9, 1/9, 1/5)", "equivalent_wavevectors": 8, "frequency_cm-1": 35, "speed_km_per_s": 2.7, "lifetime_ps": 32, "percent_of_heat": 2.1}, {"branch": 3, "at": "q = (1/9, 1/9, 1/5)", "equivalent_wavevectors": 8, "frequency_cm-1": 76, "speed_km_per_s": 5.3, "lifetime_ps": 8.1, "percent_of_heat": 2.0}, {"branch": 3, "at": "q = (1/9, 0, 1/5)", "equivalent_wavevectors": 4, "frequency_cm-1": 62, "speed_km_per_s": 5.5, "lifetime_ps": 12, "percent_of_heat": 1.9}], "heat_capacity_weighted_anharmonic_linewidth_percent_of_frequency": 2.0, "cubic_forces_at_classical_thermal_displacements_percent_of_harmonic": 20, "four_phonon_percent_of_heat_carrying_phonons_scattering": 6, "tunnelling_percent_of_conductivity": 9}, "structure": {"cell": {"a": 4.604, "b": 5.205, "c": 8.642}, "sites": [["Mg", "4e", 0, 0, 0.1838], ["Zn", "2c", 0, 0.5, 0], ["F", "4g", 0.2016, 0.1639, 0], ["F", "8h", 0.2352, 0.6731, 0.1721]], "relaxed_in": "r²SCAN", "starting_structure": "a calculated one from the Alexandria database"}, "ground_state": {"method": "r²SCAN", "program": "dft", "energy_above_hull_meV_per_atom": 45, "magnetic_order": "none"}, "notes_on_the_results": {"notes": ["The conductivity would be 6% higher without four-phonon scattering, and unchanged in the relaxation-time approximation.", "Our own correction for the longest sound waves, which phono3py's mesh samples poorly, gives 13% of the conductivity.", "The grains' walls are taken to scatter every phonon. The conductivity in grains includes 0.60 W/(m K) of tunnelling, which was calculated again with the walls' scattering added to the modes' widths. The values by axis within one grain include tunnelling.", "Tunnelling isn't calculated again for the mean values without four-phonon scattering and with one isotope of each element, but is held at 0.59 W/(m K).", "By the fitted force constants, the lowest optical mode at Γ is 90 cm⁻¹, moving the atoms mostly along a, with 73% of its kinetic energy on F (65% on F2) and 27% on Mg; and the lowest mode of the waves that double the cell, at q = (0, 0, 1/2), is 55 cm⁻¹, moving the atoms mostly along a, with 47% of its kinetic energy on F (36% on F2 and 11% on F1), 33% on Zn and 20% on Mg. A mode can be low because its atoms are heavy, so these shares needn't show which atom is held most loosely.", "A separate calculation of its harmonic spectrum, by frozen waves, found no imaginary mode at its own wavevectors."]}, "run_times": {"this_property": ["Drawing of randomly displaced supercells: 2 s on 4 vCPUs (AMD EPYC).", "r²SCAN single point, 22 runs: from 15 s (54 atoms, 2×2×2 k-mesh) to 21 s (72 atoms, 4 k-points) on 4 vCPUs (AMD EPYC), summing to 6.6 min.", "r²SCAN single point, 60 runs: from 6 s (72 atoms, 6 k-points) to 19 s (90 atoms, 2×2×2 k-mesh) on 16 vCPUs, summing to 12 min.", "r²SCAN DFPT permittivity and Born charges with their ground state (18 atoms, 48 k-points, further k-points of its own for the field's response): 12 s on 16 vCPUs (AMD EPYC).", "phono3py and FourPhonon, phonon Boltzmann transport with three-phonon scattering and randomly sampled four-phonon processes, after a fit of force constants to given forces (18 atoms, 405 three-phonon q-points): 3.2 min on 16 vCPUs (AMD EPYC).", "Together these used 4.6 vCPU-hours."]}}